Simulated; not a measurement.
{"formula": "Ti4V2Mo", "space_group": "R-3m", "property": "plasma frequency and Fermi velocity", "method": {"name": "r²SCAN", "program": "The DFT code and BoltzTraP2 26.3.1", "known_error": "In our tests on 28 metals, its plasma frequencies missed the measured ones by 13% in the median and were mostly too high, most of all in the magnets Fe and FeSn, at 1.7 and 2.6 times the measured."}, "notes": ["BoltzTraP2 interpolated the bands from 213 irreducible k-points. The sums over the Fermi surface are at 300 K, without spin–orbit coupling. The plasma frequency is Drude's, unscreened. All electrons are taken to have one mean free path λ, which isn't calculated. Correlations that make electrons heavier are left out.", "These are the figures of the magnetic order that is given, and can change much with that order.", "The remaining notes are on the crystal's structure and ground state.", "r²SCAN can give a metal moments that are too large, or that the real one lacks, and can choose the wrong order."], "structure": {"cell": {"a": 4.37, "c": 20.333}, "sites": [["Ti", "6c", 0, 0, 0.2896], ["Ti", "6c", 0, 0, 0.4332], ["V", "6c", 0, 0, 0.1449], ["Mo", "3a", 0, 0, 0]], "relaxed_in": "r²SCAN", "starting_structure": "a calculated one from the Alexandria database"}, "values": {"plasma_frequency_eV": 2.95, "rms_fermi_velocity_1e5_m_per_s": 3.04, "resistivity_times_mean_free_path_1e-16_ohm_m2": 18.5, "lowest_plasma_frequency_eV": 2.88, "highest_plasma_frequency_eV": 3.1, "resistivity_times_mean_free_path_along_best_axis_1e-16_ohm_m2": 17.8, "resistivity_times_mean_free_path_along_worst_axis_1e-16_ohm_m2": 20.1}, "ground_state": {"method": "r²SCAN", "program": "dft", "energy_above_hull_meV_per_atom": 28, "magnetic_order": "antiferromagnetic"}, "notes_on_the_results": {"notes": ["The plasma frequency is 2.88 eV in the ab plane and 3.10 along c, with a root mean square of 2.95. On their own k-mesh, these sums have 0.58 states per eV and atom at the Fermi level.", "The resistivity times λ is 17.8 × 10⁻¹⁶ Ω m² in the ab plane and 20.1 along c, with a harmonic mean of 18.5."]}, "run_times": {"this_property": ["r²SCAN single point with band energies, 3 runs (7 atoms, 864 k-points, spin-polarised): from 14 s (bands at 213 k-points) to 30 s (bands at 98 k-points) on 16 vCPUs, summing to 62 s.", "BoltzTraP2, band interpolation and Boltzmann transport, 2 runs (7 atoms, 12 bands): 7 s (98 irreducible k-points) and 11 s (213 irreducible k-points) on 4 vCPUs (Intel Xeon).", "Together these used 18 vCPU-minutes."]}}